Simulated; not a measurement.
{"formula": "Nb4N5", "space_group": "I4/m", "property": "dilute substitutional solute", "of": {"solute": "S"}, "method": {"name": "r²SCAN supercell, relaxed in a fixed cell and corrected for its strain", "program": "dft", "known_error": "In pure non-magnetic metals, plain r²SCAN missed 22 measured heats of solution by 0.13 eV on average and up to 0.5, 32 changes of volume by 0.6 Å³ and up to 3.8, with transition metals' the worst, and 18 bindings with a vacancy by 0.07 eV and up to 0.2, and all three heats at saturation were 0.3 to 0.7 eV too high; no compound was checked."}, "notes": ["One atom of S took the place of one of N or Nb in a supercell of 72 atoms that repeats every 9.7 Å, and the atoms were relaxed in the fixed cell. Each of three unlike sites was calculated.", "An element's sites are numbered in the order in which the structure lists them."], "caution": "Some of these results are doubtful; see the notes after them.", "values": {"replaces": "N", "site": ["N", "2a", 0, 0, 0], "heat_of_solution_from_its_element_eV": 1.82, "chemical_potential_of_the_replaced_atom_for_that_heat_from_its_element_eV": -0.08, "heat_of_solution_at_saturation_eV": 2.37, "change_of_volume_Å3_per_solute_atom": 10.1}, "structure": {"cell": {"a": 6.879, "c": 4.28}, "sites": [["Nb", "8h", 0.1051, 0.2837, 0], ["N", "2a", 0, 0, 0], ["N", "8h", 0.1921, 0.5927, 0]], "relaxed_in": "r²SCAN", "starting_structure": "a measured one from the Crystallography Open Database"}, "ground_state": {"method": "r²SCAN", "program": "dft", "energy_above_hull_meV_per_atom": 26, "magnetic_order": "none"}, "notes_on_the_results": {"notes": ["Its heat of solution on N1 is 1.82 eV, counted from orthorhombic S₈ (space group Fddd). By these energies the host lies above a mixture of other phases, and so can't grow in equilibrium. The conditions that those would set stand in for its growth, with a chemical potential, counted from the element at 0 K, of −0.08 eV for N. Those conditions are richer in its gas than 1 bar at 1000 K, so that limit isn't kept here. The heat would be 1.91 eV on N2 and 4.31 eV on Nb. At saturation the heat on N1 is 2.37 eV, with chemical potentials, counted from the elements at 0 K, of −0.55 eV for S and −0.08 eV for N, in equilibrium with solid Nb₅N₆ from the Materials Project, solid Nb₃N₅ from the Materials Project and solid NbNS from our own calculations. That heat depends on how stable solid NbNS really is, for which only a predicted structure was used. The higher the heat at saturation, the less dissolves. The host lies 26 meV per atom above its competing phases of other formulas, and is taken as level with them for the chemical potentials, which is a convention: setting them by the host and some of those phases could move a heat by many times that much.", "With the S on N1, relaxing moves the nearest atoms: 4 Nb by 0.27 Å outwards. The S stays on the site, and as nearest neighbours has 4 Nb at 2.35 Å. By the cell's stress and the host's bulk modulus, each atom of S would swell the crystal by 10.1 Å³, or 90% of a mean atom's volume. For the fixed cell's strain, 0.08 eV has been taken off its energy there. For a large misfit, larger cells changed the heats by up to 0.2 eV in our three tests, and may change them by more. This state has no moments, and no run started with one on the solute.", "On N2 the S would change the volume by +9.3 Å³, and has 5 Nb at 2.37 to 2.60 Å. On Nb it would change the volume by +2.1 Å³, ends 0.51 Å off the site, and has 3 N at 1.65 to 1.72 Å.", "No site between the atoms was calculated. Each cell was relaxed again after the S had been pushed 0.3 Å off its place, so that no symmetry could hold it. That lowered the cell's energy by 0.25 eV for the lone S on Nb, and the results above are for that form. A lower form may still have been missed. Zero-point motion and the entropy of vibrations are left out."]}, "run_times": {"this_property": ["Choice of a supercell: 3 s on 16 vCPUs (AMD EPYC).", "r²SCAN single point (9 atoms, 1,600 k-points): 28 s on 16 vCPUs (Intel Xeon).", "r²SCAN single point, 10 runs: from 25 s (72 atoms, 3×3×3 k-mesh, spin-polarised) to 4.5 min (72 atoms, 200 k-points) on 16 vCPUs (AMD EPYC), summing to 16 min.", "r²SCAN relaxation in a fixed cell, 10 runs (72 atoms, 3×3×3 k-mesh): from 15 s (5 steps) to 2.0 min (18 steps) on 16 vCPUs (AMD EPYC), summing to 11 min.", "Together these used 7.2 vCPU-hours.", "Its runs, timed or not, include those on the perfect crystal, but not any shared ones behind its elements' energies and its competing phases."]}}